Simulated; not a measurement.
{"formula": "BaBiBS4", "space_group": "C2/m", "property": "band gap", "method": {"name": "HSE06, without phonons or spin–orbit coupling, but for the values that name the coupling", "program": "dft", "known_error": "In our tests on 56 compounds of Tl, Pb or Bi, HSE06 without spin–orbit coupling missed the measured gap by 0.5 eV on average, and was usually too wide."}, "notes": ["HSE06's band edges were sought on its k-mesh, at points where the ground state's bands lie at or near their edges, and where its own levels pointed to a narrower gap. So a place that symmetry doesn't fix is usually taken from those bands, and is only rough.", "The change that spin–orbit coupling makes to the gap is from HSE06 made self-consistent with it.", "In our tests on 16 gaps under 4 eV, HSE06 with the coupling was 0.2 eV narrower than measured on average, and it can be 1 eV narrower in an ionic crystal.", "Coordinates of k are in the reciprocal axes of the conventional cell."], "structure": {"cell": {"a": 15.172, "b": 6.268, "c": 7.675, "beta": 101.29}, "sites": [["Ba", "4i", 0.1806, 0, 0.1902], ["Bi", "4i", 0.4516, 0, 0.2419], ["B", "4i", 0.1041, 0, 0.6558], ["S", "4i", 0.0348, 0, 0.8199], ["S", "4i", 0.3397, 0, 0.9545], ["S", "8j", 0.1395, 0.2478, 0.5707]], "relaxed_in": "r²SCAN", "starting_structure": "a measured one from the Crystallography Open Database"}, "values": {"band_gap_eV": 2.78, "gap_type": "indirect", "valence_top_at": "zone-boundary point k = (1, 0, 0)", "conduction_bottom_at": "near k = (0.66, 0.49, −0.32)", "least_direct_gap_eV": 2.92, "least_direct_gap_at": "zone-boundary point k = (1, 0, 0)", "band_gap_with_spin_orbit_eV": 2.46, "least_direct_gap_with_spin_orbit_eV": 2.66}, "measured": ["Measured: band gap 2.34 eV (experimental value quoted from Geng et al.)."], "ground_state": {"method": "r²SCAN", "program": "dft", "energy_above_hull_meV_per_atom": 0, "band_gap_eV": 2.34, "band_gap_with_spin_orbit_eV": 2.02, "magnetic_order": "none"}, "run_times": {"this_property": ["HSE06 single point with band energies, 2 runs (14 atoms): 78 s (15 k-points, bands at 3 k-points) and 2.2 min (30 k-points, bands at 5 k-points) on 16 vCPUs (AMD EPYC).", "HSE06+SOC single point with band energies (14 atoms, 15 k-points, bands at 3 k-points): 4.1 min on 16 vCPUs (AMD EPYC).", "Together these used 2.0 vCPU-hours."]}}